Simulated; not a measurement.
{"step": "Ti(CH3)Cl3* → Ti(CH3)Cl2* + Cl*", "covered_by": "Cl*, 12 in the cell, or 8.8 a nm²", "face": "γ-TiAl(110)", "about": "Part of a network of reactions for the thermal atomic layer deposition of TiAl on itself. The slab was cut from the crystal at rev-vdW-DF2's lattice (a = 2.808, c = 4.064 Å), and is 8.4 Å thick, with its lowest 57% of atoms held and Al outermost. Its indices are those of the usual four-atom cell, whose a is √2 times that one. In rev-vdW-DF2 it had the lowest surface energy, by only 1 to 3%, of 8 endings of 5 low-index faces that aren't polar, each in its smallest cell, at chemical potentials midway between those of the film's equilibria with its two neighbouring solids. In rev-vdW-DF2's tests of this slab with Cl, CO and an adatom, a finer k-mesh than the energies' moved an energy of adsorption by up to 0.02 eV (1.3%), a wider cell (where the site was the same) by 0.02 eV (1.4%), and more held layers by 0.09 eV (6.0%), where the percentages are of those energies' mean size. The film is taken to be this form of the crystal, though it may grow in another, or be amorphous. The clean slab has no moment in rev-vdW-DF2, but r²SCAN+rVV10 has a magnetic state that is 5 meV an atom lower, which isn't used.", "method": "Plane-wave PAW DFT in our DFT code. rev-vdW-DF2 made the structures and vibrations, from starts that learned potentials proposed, and r²SCAN+rVV10, optB88-vdW and RPBE are single points on those structures. optB88-vdW is close kin to rev-vdW-DF2, so their agreement shows little. RPBE has no dispersion, so it binds large fragments too weakly, to the slab and to each other. A star marks what is adsorbed. Energies are electronic, with no zero-point energy unless they say so. PET-MAD ran with D3 dispersion. The slab is Al48Ti36, with its lowest 48 atoms held, in a cell of 1.37 nm² by 25 Å, with a dipole correction. Its k-mesh is 2×2 shifted for structures and 3×3 for energies, which are extrapolated from a Gaussian smearing of 0.2 eV. Each energy had a search for lower electronic states. rev-vdW-DF2's also tested for a magnet, and the other methods have spin only where it found one. In a bond or a structure the slab's atoms are marked (s) and the layer's (l), and z is from the slab's highest atom under the layer alone. Atoms count as bonded within 1.22 times the sum of their covalent radii plus 0.1 Å, and hollows of different stacking aren't told apart. Wavenumbers are with the slab held still, so by the reduced mass the stretch of a bond to one of its atoms is too low, by up to about half where that atom is much the lighter. The layer is held still too, so the stretch of a heavy atom's bond to one of its light atoms can be several times too low. The layer's copies are spectators, and whatever the equation names is added to them. Every structure has that same count, which stay whole on the slab but are arranged anew, and its energy is taken against the layer alone, as its own search arranged it, which needn't be the lowest way. What is added can squeeze the spectators into the rest of a small cell, which can cost more than on a wide face at this coverage. Only a metal atom that is added, bare or in a complex, may bond to spectators, and not if one of its ligands is their like. Any other bond to one counts as another species, and so as another step. Whether such a layer would form, or last at a process's temperature, isn't tested here. Each reactant and product is at its lowest found, in a cell of its own with the whole layer. But Ti(CH3)Cl3* was sought by landing the free molecule, so a lower form may lie behind a barrier. A path may pass through such a form, and the values still count from the given one.", "the_layer_alone_in_rev-vdW-DF2": {"copies_by_their_bonds": {"Cl to 2 Al": 4, "Cl to 1 Al": 4, "Cl to 1 Al and 2 Ti": 2, "Cl to 2 Al and 2 Ti": 2}, "it_rebuilds_the_face": "It moves atoms of the slab by up to about 1.4 Å."}, "search": "The learned potential PET-MAD began 36 scans and 80 guesses with the bonds half made, tried tops in 144 further arrangements of the spectators, and refined the lowest. DFT tried 2 of its lowest paths, and a lower one may exist. Moves between sites, of the spectators too, are taken to be faster than the step.", "known_errors": ["Against 15 barriers of small molecules on Ru, Rh, Ir and NiAl, derived from measurements (three are those of functionals that match molecular beams, one of them RPBE), the mean absolute error was 0.41 eV (46% of the mean size) in rev-vdW-DF2, 0.50 (55%) in r²SCAN+rVV10, 0.35 (39%) in optB88-vdW and 0.16 (18%) in RPBE. On average rev-vdW-DF2 put the 7 from the gas 0.56 eV (77%) too low, the 5 splittings on the surface 0.29 eV (31%) too low and the 3 recombinations 0.28 eV (22%) too high. In rev-vdW-DF2, 29 differences between them of over 0.2 eV (0.87 on average) were 58% off, and 86% had the right sign. So rev-vdW-DF2 missed our pass mark (0.2 eV and 25%, with differences under 50% off and 85% right in sign). RPBE met it. Trends between faces are barely tested. No measured case had a halogen, a precursor or a large ligand, or was on Mo or a silicide.", "In all 26 whole reactions that were checked against tabulated enthalpies (of metal halides, carbonyls and RuO₄), all four methods put the way from the gaseous precursor to the film too far uphill, by a mean 1.6 to 1.9 eV a molecule (47% to 57% of the mean size). Their spread doesn't show this error, and how it's shared among the steps is unknown.", "That check is of clean faces. Among spectators only two values were checked, water's binding among O on Ru and CO's barrier to burning among O on Rh (with 0.44 of a layer, against the measured 0.5), and the mean absolute error was 0.18 eV (20% of the mean size) in rev-vdW-DF2, 0.33 (37%) in r²SCAN+rVV10, 0.18 (21%) in optB88-vdW and 0.27 (30%) in RPBE. These are too few for a pass.", "A lower arrangement may exist. A fragment that is no step's reactant has seldom had such a start.", "Of 161 random states and tops on covered faces, a search twice as long from another seed found one lower by over 0.1 eV for 29 (18%), by 1.12 eV at most, and only a higher one for 25. It found one for 1 of the 2 that had none.", "In 14 random cases with no spin in the narrower cells, VASP's r²SCAN+rVV10 gave the saddles' heights over their two ends within 0.008 eV of this program's on average (1.0% of their mean size), and 0.04 eV at worst."], "outcome": "On the lowest proposed path DFT couldn't converge this step's saddle, so the barrier is only an estimate, which may be too high or too low. The top is no stationary point: DFT relaxed it with its reacting coordinates held where PET-MAD's path was highest, and with springs on any other bond within the adsorbate that was about to part. ", "top_above_the_reactants_eV": {"clean": {"rev-vdW-DF2": 0.55, "r²SCAN+rVV10": 0.61, "optB88-vdW": 0.54, "RPBE": 0.42}}, "top_above_the_free_molecule_eV": {"clean": {"rev-vdW-DF2": -1.81, "r²SCAN+rVV10": -1.89, "optB88-vdW": -1.84, "RPBE": -0.71}}, "in_rev-vdW-DF2": {"apart": {"Ti(CH3)Cl3*": "no bond to the slab"}, "at_the_top": {"bonds_to_the_slab_Å": {"Ti1–Al(s)": [2.71, 2.76, 2.84, 3.09], "Ti1–Ti(s)": [2.83], "C2–Al(s)": [2.23], "Cl6–Al(s)": [2.32, 2.49], "Cl8–Al(s)": [2.37]}, "own_bonds_Å": {"Ti1–C2": 2.14, "C2–H3": 1.1, "C2–H4": 1.1, "C2–H5": 1.12, "Ti1–Cl7": 2.26, "Ti1–Cl8": 2.39}, "bader_charge_e": -1.41, "bader_charges_e": {"Ti1": 1.31, "C2": -0.76, "H3": 0.08, "H4": 0.06, "H5": 0.02, "Cl6": -0.81, "Cl7": -0.58, "Cl8": -0.72}, "work_function_eV": {"the_layer_alone": 5.56, "with_it": 5.25}, "wavenumbers_cm-1": "67 85 99 113 136 138 162 172 174 185 231 236 291 303 399 448 546 613 1188 1349 1380 2811 2959 2994", "to_the_nearest_spectators_Å": ["H3–Cl(l) 2.39", "Cl6–Cl(l) 3.06", "Cl6–Cl(l) 3.08"]}}, "notes": ["Ti(CH3)Cl3* is bound differently on the clean face (Ti to 4 Al and 1 Ti; C to 1 Al; Cl to 1 Al (×3)), so the two faces' values are of unlike states.", "In RPBE the reactant lies above the free molecule at this structure, so barriers and rates from that state mean little there."], "doubts": ["Some of these results are doubtful; see the notes after them."], "notes_on_the_results": {"doubts": ["Ti(CH3)Cl3*, with the layer, moves an atom of the slab by about 1.91 Å, so it doesn't simply lie on the face as that was cut.", "In rev-vdW-DF2 1 of 7 starts of Ti(CH3)Cl3* didn't stay as they were. The lowest of those moved an atom of the surface by 2.2 Å, 0.37 eV above the given state.", "The top, with the layer, moves an atom of the slab by about 1.54 Å, so it doesn't simply lie on the face as that was cut.", "The layer itself may not last. In rev-vdW-DF2 a structure of it in which one of the slab's atoms left its site lay 0.17 eV lower, and was set aside."]}, "run_times": ["a search for a fragment's layers with the learned potential PET-MAD (108 atoms): 5,760 s on 16 vCPUs (AMD EPYC).", "anneals by molecular dynamics, and relaxations with a learned potential, and not DFT (96 atoms): 136 s on one shared H100.", "relaxations with a learned potential, and not DFT (96 atoms): 2 s on one shared H100.", "rev-vdW-DF2 relaxation of a slab in our DFT code, 5 runs (96 atoms): 104 to 244 s each on 16 vCPUs (AMD EPYC, Intel Xeon).", "rev-vdW-DF2 single point on a slab in our DFT code, with a search for lower electronic states, 3 runs (96 to 104 atoms): 35 to 524 s each on 16 vCPUs (AMD EPYC, Intel Xeon).", "a search for a fragment's poses with the learned potential PET-MAD (92 atoms): 930 s on 16 vCPUs (AMD EPYC).", "a search for a step's saddles with the learned potential PET-MAD, 2 runs (92 to 104 atoms): 827 to 3,602 s each on 16 vCPUs (AMD EPYC, Intel Xeon).", "a search for a fragment's poses among spectators with the learned potential PET-MAD (104 atoms): 2,261 s on 16 vCPUs (Intel Xeon).", "rev-vdW-DF2 search for a saddle and its ends in our DFT code, with the learned potential PET-MAD choosing the steps (104 atoms): 1,658 s on 16 vCPUs (Intel Xeon).", "r²SCAN+rVV10 single point on a slab in our DFT code, with a search for lower electronic states, 2 runs (96 to 104 atoms): 171 to 197 s each on 16 vCPUs (AMD EPYC).", "optB88-vdW single point on a slab in our DFT code, with a search for lower electronic states, 2 runs (96 to 104 atoms): 70 to 107 s each on 16 vCPUs (AMD EPYC, Intel Xeon).", "RPBE single point on a slab in our DFT code, with a search for lower electronic states, 2 runs (96 to 104 atoms): 44 to 71 s each on 16 vCPUs (AMD EPYC).", "rev-vdW-DF2 force constants of an adsorbate by finite differences in our DFT code, 2 runs (104 atoms): 743 to 816 s each on 16 vCPUs (Intel Xeon)."]}